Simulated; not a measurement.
{"formula": "CaCu6Sb2", "space_group": "P4/mmm", "property": "relaxed structure and formation energy", "method": {"name": "r²SCAN", "program": "dft", "known_error": "On compounds other than oxides and halides in our tests, it missed measured formation enthalpies by 0.06 eV per atom and volumes by 1.6% on average. Its competing phases and elements may have used any of our builds. Put on one zero, their energies agreed within 0.13 meV per atom in nine of ten, but about one magnetic run in fifty ended in another state."}, "notes": ["The values with spin–orbit coupling rest on a further run, with no atom moved. All the others leave it out.", "The hull is built from a list of measured and predicted phases of these elements, in the same method. Most of those were relaxed by a learned potential and then loosely by DFT, which in a few left the potential's cell as it was.", "In our tests the cohesive energies of 22 transition metals missed by 0.4 eV per atom on average, and a compound carries its elements' errors in proportion.", "The states at the Fermi level are averaged over about 0.1 eV.", "A label such as Cu1 counts that element's sites, in the structure's order.", "The formation energy is relative to fcc Ca, fcc Cu and rhombohedral Sb.", "Our list of phases has no other structure of this formula, so none was compared."], "values": {"formation_energy_eV_per_atom": -0.168, "energy_above_hull_meV_per_atom": 96, "cohesive_energy_eV_per_atom": 3.56, "band_gap_eV": 0.0, "states_at_fermi_level_per_eV_per_atom": 0.31, "unenhanced_sommerfeld_coefficient_mJ_per_K2_per_mol_of_atoms": 0.72, "density_g_per_cm3": 7.04, "volume_Å3_per_atom": 17.43, "magnetic_order": "none", "formation_energy_with_spin_orbit_eV_per_atom": -0.167, "band_gap_with_spin_orbit_eV": 0.0, "states_at_fermi_level_with_spin_orbit_per_eV_per_atom": 0.31, "dimensions_of_bonding": 3, "is_polar": false, "nearest_neighbours_Å": {"Cu–Cu": 2.48, "Cu–Sb": 2.59, "Ca–Sb": 3.37}, "neighbours": {"Ca": "8 Sb at 3.37 Å and 8 Cu at 3.76 Å", "Cu1": "8 Cu at 2.48 Å [cube]", "Cu2": "8 Cu at 2.48 Å and 2 Sb at 2.85 Å", "Cu3": "9 Cu (4 at 2.48, 1 at 2.66 and 4 at 2.97 Å), 2 Sb at 2.59 Å and 2 Ca at 3.76 Å", "Sb": "5 Cu (4 at 2.59 and 1 at 2.85 Å), 1 Sb at 3.20 Å and 4 Ca at 3.37 Å"}, "lowest_mixture_of_other_formulas": [{"formula": "Cu", "share_of_atoms": 0.556}, {"formula": "CaCuSb", "space_group": "P6_3/mmc", "share_of_atoms": 0.333, "formation_energy_eV_per_atom": -0.791, "structure_is_from": "the Materials Project"}, {"formula": "Sb", "share_of_atoms": 0.111}], "energy_above_that_mixture_meV_per_atom": 96}, "structure": {"cell": {"a": 4.198, "c": 8.9}, "sites": [["Ca", "1a", 0, 0, 0], ["Cu", "1b", 0, 0, 0.5], ["Cu", "1d", 0.5, 0.5, 0.5], ["Cu", "4i", 0, 0.5, 0.3507], ["Sb", "2h", 0.5, 0.5, 0.1797]], "relaxed_in": "r²SCAN", "before_relaxation": {"source": "a guess, made by putting other elements into a known structure and scaling its cell", "space_group": "P4/mmm", "cell": {"a": 4.217, "c": 8.879}, "sites": [["Ca", "1a", 0, 0, 0], ["Cu", "1b", 0, 0, 0.5], ["Cu", "1d", 0.5, 0.5, 0.5], ["Cu", "4i", 0, 0.5, 0.3414], ["Sb", "2h", 0.5, 0.5, 0.2024]]}}, "notes_on_the_results": {"notes": ["DFT reaches this structure both by itself and after a learned potential has taken the relaxation's first steps. No distortion of lower symmetry was looked for, except any that an order of spins or orbitals brings, so the crystal may be unstable against one.", "No lower state came from starting with parallel spins."]}, "run_times": {"relaxation_and_ground_state": ["The learned potential PET-MAD, first guess at the structure, which DFT may not use (9 atoms): 12 s on 4 vCPUs (AMD EPYC).", "r²SCAN single point, 6 runs (9 atoms): from 8 s (196 k-points, light settings) to 17 s (576 k-points) on 4 vCPUs (AMD EPYC), summing to 70 s.", "r²SCAN relaxation, 2 runs (9 atoms, 5 steps): 10 s (294 k-points) and 12 s (576 k-points) on 16 vCPUs (AMD EPYC).", "r²SCAN relaxation (9 atoms, 100 k-points, 5 steps): 14 s on 4 vCPUs (AMD EPYC).", "r²SCAN single point with band energies (9 atoms, 294 k-points, bands at 144 k-points): 9 s on 16 vCPUs (AMD EPYC).", "r²SCAN single point with density of states (9 atoms, 128 k-points, 1,024-point k-mesh for the density of states): 18 s on 4 vCPUs (AMD EPYC).", "r²SCAN+SOC single point with density of states (9 atoms, 128 k-points, 1,024-point k-mesh for the density of states): 26 s on 16 vCPUs (AMD EPYC).", "Together these used 23 vCPU-minutes."]}}